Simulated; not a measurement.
{"formula": "NaTlMnBr6", "space_group": "P312", "property": "relaxed structure and formation energy", "method": {"name": "r²SCAN+U+rVV10 (U = 1.7 eV on Mn)", "program": "our DFT code", "known_error": "On oxides and halides with a U in our tests, it missed measured formation enthalpies by 0.03 eV per atom and volumes by 2% on average. Its competing phases and elements may have used any of our builds. Put on one zero, their energies agreed within 0.13 meV per atom in nine of ten, but about one magnetic run in fifty ended in another state."}, "notes": ["A learned potential took the relaxation's first steps, and DFT finished it. No distortion of lower symmetry was looked for, except any that an order of spins or orbitals brings, so the crystal may be unstable against one.", "The values with spin–orbit coupling rest on a further run, with no atom moved and the spins started along c. All the others leave it out. In our tests on six compounds, our DFT code and VASP differed by 0.01 eV per atom on average in the coupling's effect on the formation energy.", "The hull is built from a list of measured and predicted phases of these elements, in the same method. Most of those were relaxed by a learned potential and then loosely by DFT, which in a few left the potential's cell as it was.", "The energies of the metals with a U, and of O₂, F₂ and Cl₂, each have a shift that is fitted to measured formation enthalpies.", "The formation energy is relative to bcc Na, hcp Tl, Mn's fitted energy and solid Br₂.", "Our list of phases has no other structure of this formula, so none was compared.", "Its gap is called direct or indirect in the zone of the magnetic cell, which is twice as large as the crystal's primitive cell and folds its bands.", "In our tests on five chlorides and bromides, the gap in r²SCAN with a U was up to 1.5 eV too narrow.", "r²SCAN+U+rVV10 can choose the wrong magnetic order, or give one to a crystal that really has none."], "structure": {"cell": {"a": 6.882, "c": 6.198}, "sites": [["Na", "1a", 0, 0, 0], ["Tl", "1d", "1/3", "2/3", 0.5], ["Mn", "1e", "2/3", "1/3", 0], ["Br", "6l", 0.3501, 0.0138, 0.7468]], "relaxed_in": "r²SCAN+U+rVV10 (U = 1.7 eV on Mn)", "before_relaxation": {"source": "a calculated one from the Alexandria database", "space_group": "P312", "cell": {"a": 7.214, "c": 6.754}, "sites": [["Na", "1a", 0, 0, 0], ["Tl", "1d", "1/3", "2/3", 0.5], ["Mn", "1e", "2/3", "1/3", 0], ["Br", "6l", 0.3831, 0.0604, 0.7865]]}}, "values": {"formation_energy_eV_per_atom": -1.008, "energy_above_hull_meV_per_atom": 68, "band_gap_eV": 0.61, "gap_is_direct": false, "least_direct_gap_eV": 0.76, "density_g_per_cm3": 4.97, "volume_Å3_per_atom": 28.25, "magnetic_order": "antiferromagnetic", "kind_of_order_is_decided_in_this_method": true, "net_moment_μB_per_formula_unit": 0.0, "formation_energy_with_spin_orbit_eV_per_atom": -0.997, "band_gap_with_spin_orbit_eV": 0.6, "dimensions_of_bonding": 3, "is_polar": false, "nearest_neighbours_Å": {"Mn–Br": 2.69, "Tl–Br": 2.79, "Na–Br": 2.84}, "neighbours": {"Na": "6 Br at 2.84 Å [NaBr₆ octahedron, angles 85 to 92°]", "Tl": "6 Br at 2.79 Å [TlBr₆ octahedron, angles 84 to 93°]", "Mn": "6 Br at 2.69 Å [MnBr₆ octahedron]", "Br": "1 Mn at 2.69 Å, 1 Tl at 2.79 Å and 1 Na at 2.84 Å"}, "shortest_distances_of_other_pairs_Å": {"Na–Mn": 3.97}, "lowest_mixture_of_other_formulas": [{"formula": "TlBr3", "space_group": "C2/m", "share_of_atoms": 0.444, "formation_energy_eV_per_atom": -0.577, "structure_is_by_analogy": true}, {"formula": "MnBr2", "space_group": "P-3m1", "share_of_atoms": 0.333, "formation_energy_eV_per_atom": -1.259, "structure_is_from": "the Materials Project"}, {"formula": "NaBr", "space_group": "Fm-3m", "share_of_atoms": 0.222, "formation_energy_eV_per_atom": -1.8, "structure_is_from": "the Materials Project"}], "energy_above_that_mixture_meV_per_atom": 68}, "notes_on_the_results": {"notes": ["Through its 6 Br, Na shares edges with 3 Mn, and corners with 6 Tl. Through its 6 Br, Tl shares corners with 6 Na and 6 Mn. Through its 6 Br, Mn shares edges with 3 Na, and corners with 6 Tl.", "Occupations of the d shells' natural orbitals, out of 1 for each spin, with U = 1.7 eV on Mn: Mn, majority 1.00 × 3, 0.98 × 2 and minority 0.10 × 2, 0.03 × 3."]}, "run_times": {"relaxation_and_ground_state": ["The learned potential PET-OMat, first guess at the structure, which DFT may not use (9 atoms): 7 s on 4 vCPUs (AMD EPYC).", "Our DFT code, r²SCAN+U+rVV10 single point, 11 runs (9 atoms, spin-polarised): from 10 s to 66 s (both of those: 4×4×4 k-mesh) on 4 vCPUs, summing to 5.7 min.", "Our DFT code, r²SCAN+U+rVV10 single point, 10 runs (spin-polarised): from 8 s (9 atoms, 192 k-points) to 47 s (18 atoms, 96 k-points, light settings) on 16 vCPUs, summing to 3.3 min.", "Our DFT code, r²SCAN+U+rVV10 search for the lowest filling of the orbitals (9 atoms, 12 k-points, spin-polarised, light settings): 36 s on 4 vCPUs (Intel Xeon).", "Our DFT code, r²SCAN+U+rVV10 relaxation, 2 runs (9 atoms, spin-polarised): 12 s (96 k-points, 2 steps) and 22 s (80 k-points, 10 steps) on 16 vCPUs (Intel Xeon).", "Our DFT code, r²SCAN+U+rVV10 single point with band energies, 3 runs (18 atoms, spin-polarised): from 20 s (24 k-points, bands at 10 k-points) to 46 s (96 k-points, bands at 26 k-points) on 16 vCPUs, summing to 96 s.", "Our DFT code, r²SCAN+U+rVV10+SOC single point with band energies (18 atoms, 24 k-points, bands at 10 k-points): 50 s on 16 vCPUs (Intel Xeon).", "Together these used 2.1 vCPU-hours."]}}